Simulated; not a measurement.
{"formula": "AgAuTe4", "space_group": "P2/c", "property": "the electronic and static permittivities, Born charges and optical vibrations at Γ", "method": {"name": "the dielectric response, starting from the crystal as relaxed in r²SCANh", "program": "our DFT code", "as_run": ["Our DFT code calculated the response to a field and the vibrations at Γ by perturbation theory in r²SCANh, for the relaxed crystal. The force constants come from a coarser k-mesh than usual, on which soft polar vibrations come out too soft."], "in_general": "Perturbation theory gives the electronic permittivity and, except in most magnets, the Born charges. Where it can't take the ground state's functional, another stands in. Harmonic vibrations give the ions' part. Against measurements, r²SCAN's electronic permittivity was typically 5% off (HSE06's 2%), at worst 31% high or 66% low, and the top frequency 3%. Across 120 crystals, r²SCAN's static permittivity was typically 4% off below 20, and 21% above. Our DFT code gives the electrons' response and force constants. A repeat uses VASP. Our own scripts take slopes where runs give only forces or Berry phases, impose symmetry and sum rules, find the modes, and apply Gonze and Lee's formulas."}, "caution": "Some of these results are doubtful; see the notes after them.", "structure": {"cell": {"a": 9.001, "b": 4.648, "c": 10.195, "beta": 123.81}, "sites": [["Ag", "2e", 0, 0.0378, 0.25], ["Au", "2b", 0.5, 0.5, 0], ["Te", "4g", 0.2088, 0.4614, 0.2061], ["Te", "4g", 0.305, 0.1161, 0.0417]], "relaxed_in": "r²SCANh", "starting_structure": "a measured one from the Crystallography Open Database"}, "values": {"electronic_permittivity": null, "static_permittivity": null, "refractive_index": null, "birefringence": null, "lowest_optical_vibration_at_Γ_in_cm⁻¹": null, "highest_vibration_at_Γ_without_the_longitudinal_shift_in_cm⁻¹": null, "highest_vibration_at_Γ_with_the_longitudinal_shift_in_cm⁻¹": null}, "notes_on_the_results": {"notes": ["Our DFT code calculated the response to a field and the vibrations at Γ by perturbation theory in r²SCANh, for the relaxed crystal. The force constants come from a coarser k-mesh than usual, on which soft polar vibrations come out too soft.", "This tool's values are printed only as calculated, and are too unsure to count as results. The response to a field didn't converge with the k-points of our usual mesh, and no finer one was run. It has a soft vibration that may be polar, which may need a finer k-mesh than is used for a cell of this size.", "Electronic permittivity ε∞, with the ions held: 12.05 along b, and from 15.49 to 19.09 in the plane of a and c, with a mean of 15.54. Well below the gap and above the vibrations, the mean gives a refractive index of 3.942, and the birefringence is 0.897.", "Born charges in e, as means over directions: Ag +1.34 (principal values +0.96, +1.06 and +2.02), Au −0.16 (principal values −1.03, −0.17 and +0.71), Te1 −0.21 (principal values −1.83, −0.68 and +1.87), Te2 −0.38 (principal values −0.94, −0.27 and +0.08).", "Static permittivity, with the ions free and the cell held: 13.5 along b, and from 16.9 to 23.7 in the plane of a and c, with a mean of 18.0. Of the 2.50 that the ions add to the mean, 1.23 comes from the vibration at 64 cm⁻¹ (kinetic energy 60% Te, 24% Au and 16% Ag), 0.32 from that at 99 cm⁻¹ (81% Te and 14% Ag) and 0.23 from that at 53 cm⁻¹ (41% Au, 32% Ag and 27% Te). The polar vibrations' mean frequency, weighted by what each adds and taken over inverse squares, is 71 cm⁻¹.", "Optical vibrations at Γ, without the longitudinal shift, run from 42 to 178 cm⁻¹, and number 33. The lowest one's kinetic energy is 86% Te and 14% Ag, and the highest one's 53% Au and 47% Te. With the field that a long polar wave brings, the highest frequency in any direction is 178 cm⁻¹."], "on_the_method": {"caveats": ["This tool's values are printed only as calculated, and are too unsure to count as results. The response to a field didn't converge with the k-points of our usual mesh, and no finer one was run. It has a soft vibration that may be polar, which may need a finer k-mesh than is used for a cell of this size."]}}, "run_times": {"this_calculation": ["Our DFT code, r²SCANh DFPT Γ-point phonons with their ground state (12 atoms, 12 k-points): 22 min on 16 vCPUs (AMD EPYC).", "Our DFT code, r²SCANh single point (12 atoms, 32 k-points): 30 s on 16 vCPUs (AMD EPYC).", "Our DFT code, r²SCANh DFPT permittivity and Born charges with their ground state (12 atoms, 32 k-points): 14 min on 32 vCPUs (Intel Xeon).", "Together these used 13 vCPU-hours."]}}